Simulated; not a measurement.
{"formula": "Tl2InNpS4", "space_group": "P2/m", "property": "band gap", "method": {"name": "HSE06, without phonons or spin–orbit coupling", "program": "dft", "known_error": "In our tests HSE06 left no gap in two magnets that are measured to have one of about 1 eV or more."}, "notes": ["The calculation keeps the crystal's symmetry, so it could miss a gap that needs orbitals or charges to order, or atoms to pair.", "The remaining notes are on the crystal's structure and ground state.", "A partly filled 5f shell has several states in r²SCAN, and a calculation can end in one that is up to 0.1 eV per atom above the lowest, with another gap and another ranking of the magnetic orders.", "The ground state's moments on neptunium are the spins alone, without the orbital moments that spin–orbit coupling brings. The real moments on neptunium, and their order, may be quite different, or they may vanish.", "r²SCAN puts the filled 5f levels of neptunium too high and the empty ones too low, which can close a gap.", "r²SCAN+rVV10 can give a metal moments that are too large, or that the real one lacks, and can choose the wrong order."], "caution": "The crystal's structure or ground state is in some doubt; see the notes after the results.", "values": {"band_gap_eV": 0.0}, "structure": {"cell": {"a": 6.995, "b": 3.953, "c": 7.768, "beta": 107.34}, "sites": [["Tl", "1a", 0, 0, 0], ["Tl", "1e", 0.5, 0.5, 0], ["In", "1f", 0, 0.5, 0.5], ["Np", "1g", 0.5, 0, 0.5], ["S", "2m", 0.2181, 0, 0.6944], ["S", "2n", 0.2574, 0.5, 0.2971]], "relaxed_in": "r²SCAN+rVV10", "starting_structure": "a calculated one from the Alexandria database"}, "ground_state": {"method": "r²SCAN+rVV10", "program": "dft", "energy_above_hull_meV_per_atom": 52, "band_gap_eV": 0.0, "band_gap_with_spin_orbit_eV": 0.0, "magnetic_order": "antiferromagnetic", "kind_of_order_is_decided_in_this_method": false}, "notes_on_the_results": {"notes": ["The valence and conduction bands overlap, by at least 0.24 eV.", "The remaining notes are on the crystal's structure and ground state.", "The magnetic order is undecided, since the lowest states are too close to rank with confidence.", "Spin–orbit coupling takes the ground state's density of states at the Fermi level from 0.12 to 0.23 per eV per atom."]}, "run_times": {"this_property": ["HSE06 single point with band energies, 2 runs (16 atoms, 40 k-points, bands at 8 k-points, spin-polarised): 5.4 to 18 min each on 32 vCPUs.", "PBEsol+U single point, 3 runs (16 atoms, 8 k-points, spin-polarised): 13 s to 2.5 min each on 4 vCPUs (Intel Xeon), summing to 3.9 min.", "PBEsol+U search for the lowest filling of the orbitals (16 atoms, 8 k-points, spin-polarised, light settings): 58 s on 4 vCPUs (Intel Xeon).", "Together these used 13 vCPU-hours."]}}